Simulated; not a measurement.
{"formula": "LaCo4Ge6", "space_group": "I-42m", "property": "relaxed structure and formation energy", "method": {"name": "r²SCAN", "program": "dft", "known_error": "On alloys and other crystals with few anions or none in our tests, it missed measured formation enthalpies by 0.05 eV per atom and volumes by 1.5% on average. Its competing phases and elements may have used any of our builds. Put on one zero, their energies agreed within 0.13 meV per atom in nine of ten, but about one magnetic run in fifty ended in another state."}, "notes": ["A learned potential took the relaxation's first steps, and DFT finished it. No distortion of lower symmetry was looked for, except any that an order of spins or orbitals brings, so the crystal may be unstable against one.", "The hull is built from a list of measured and predicted phases of these elements, in the same method. Most of those were relaxed by a learned potential and then loosely by DFT, which in a few left the potential's cell as it was.", "In our tests the cohesive energies of 22 transition metals missed by 0.4 eV per atom on average, and a compound carries its elements' errors in proportion.", "The states at the Fermi level are averaged over about 0.1 eV.", "A label such as Ge1 counts that element's sites, in the structure's order.", "The formation energy is relative to double hcp La, ferromagnetic fcc Co (lower in r²SCAN than its usual form) and diamond Ge.", "Our list of phases has no other structure of this formula, so none was compared.", "r²SCAN puts the magnetic metals Cr, Fe and Co too low in energy beside many of their compounds, so one that has been made can seem unstable, most of all where that element is among its competing phases. In our tests, the formation energies of CoSb, Co₂P, Zr₂Co, HfCo₂, FeGe, FeSi and Cr₃Si lay about 0.1 to 0.2 eV per atom above measured ones, but those of Pt's alloys with Cr or Fe (CrPt₃, FePt, FePt₃ and Fe₃Pt) lay about as far below."], "structure": {"cell": {"a": 6.342, "c": 8.51}, "sites": [["La", "2a", 0, 0, 0], ["Co", "8i", 0.1689, 0.1689, 0.4094], ["Ge", "4c", 0, 0.5, 0], ["Ge", "8i", 0.1824, 0.1824, 0.6914]], "relaxed_in": "r²SCAN", "before_relaxation": {"source": "a calculated one from the Alexandria database", "space_group": "I-42m", "cell": {"a": 6.391, "c": 8.589}, "sites": [["La", "2a", 0, 0, 0], ["Co", "8i", 0.1701, 0.1701, 0.4118], ["Ge", "4c", 0, 0.5, 0], ["Ge", "8i", 0.1817, 0.1817, 0.6934]]}}, "values": {"formation_energy_eV_per_atom": -0.259, "energy_above_hull_meV_per_atom": 56, "cohesive_energy_eV_per_atom": 4.45, "band_gap_eV": 0.0, "states_at_fermi_level_per_eV_per_atom": 0.44, "unenhanced_sommerfeld_coefficient_mJ_per_K2_per_mol_of_atoms": 1.04, "density_g_per_cm3": 7.86, "volume_Å3_per_atom": 15.56, "magnetic_order": "none", "dimensions_of_bonding": 3, "is_polar": false, "nearest_neighbours_Å": {"Co–Ge": 2.28, "La–Co": 3.07}, "neighbours": {"La": "4 Co at 3.07 Å and 12 Ge (4 at 3.09, 4 at 3.17 and 4 at 3.28 Å)", "Co": "6 Ge at 2.28 to 2.48 Å, 2 Co at 2.64 Å and 1 La at 3.07 Å [1 more Co at 3.03 Å]", "Ge1": "4 Co at 2.48 Å, 4 Ge at 2.84 Å and 2 La at 3.17 Å", "Ge2": "4 Co (1 at 2.28, 2 at 2.39 and 1 at 2.40 Å), 2 Ge at 2.84 Å and 2 La at 3.09 and 3.28 Å [1 more Ge at 3.27 Å]"}, "lowest_mixture_of_other_formulas": [{"formula": "CoGe", "space_group": "Pnma", "share_of_atoms": 0.545, "formation_energy_eV_per_atom": -0.104, "structure_is_by_analogy": true}, {"formula": "LaCoGe3", "space_group": "I4mm", "share_of_atoms": 0.455, "formation_energy_eV_per_atom": -0.569, "structure_is_from": "the Materials Project"}], "energy_above_that_mixture_meV_per_atom": 56}, "notes_on_the_results": {"notes": ["The relaxed crystal is itself among the listed phases, one from Alexandria.", "No lower state came from starting with parallel or opposed spins."]}, "run_times": {"relaxation_and_ground_state": ["The learned potential PET-OMat, first guess at the structure, which DFT may not use (11 atoms): 9 s on 4 vCPUs (AMD EPYC).", "r²SCAN single point, 7 runs (11 atoms): from 9 s (192 k-points, light settings) to 31 s (192 k-points, spin-polarised, light settings) on 4 vCPUs (AMD EPYC), summing to 2.6 min.", "r²SCAN single point, 4 runs (spin-polarised, light settings): from 17 s to 19 s (both of those: 22 atoms, 96 k-points) on 16 vCPUs (AMD EPYC), summing to 73 s.", "r²SCAN relaxation (11 atoms, 6×6×6 k-mesh, 6 steps): 12 s on 16 vCPUs (AMD EPYC).", "r²SCAN single point with band energies (11 atoms, 7×7×7 k-mesh, bands at 145 k-points): 15 s on 16 vCPUs (AMD EPYC).", "Together these used 38 vCPU-minutes."]}}